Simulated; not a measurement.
{"formula": "Ca2Al2O5", "space_group": "Ima2", "property": "point defect", "of": {"defect": "Cr on Al's site", "site": ["Al", "4a", 0, 0, 0.4936]}, "method": {"name": "r²SCAN supercell at one k-point, searched from several starting structures in PBEsol, relaxed in VASP, given its energies by single points in our DFT code, corrected for its size, and set against HSE06's band edges", "program": "VASP 6.6.1 for the supercells' structures, with our DFT code for their energies, our DFT code for the band edges and the permittivity, our DFT code for the search for higher spins, and pydefect 0.10.1 for the correction", "known_error": "Twenty-nine levels of Ti to Cu, nearly all in tetrahedral semiconductors, were 0.2 eV from measured ones on average, but both in gaps of over 3.5 eV were 0.8 too high; formation energies were 0.5 eV off for Schottky and Frenkel pairs, nearly all in halides, and a like calculation of neutral oxygen vacancies was 0.8 eV off. All those tests but the oxygen vacancies' had VASP's energies for the supercells, and not our DFT code's. For those energies the cells weren't relaxed again in our DFT code, which would usually change the energies only slightly. A capture's relaxation and emission peak are more sensitive to that."}, "notes": ["The remaining notes are on the crystal's structure and ground state.", "The measured crystal that matches it was made under high pressure, and may be only metastable at normal pressure.", "The gap in r²SCAN is typically 20 to 30% too narrow, by our tests."], "caution": "Some of these results are doubtful; see the notes after them.", "structure": {"cell": {"a": 14.374, "b": 5.404, "c": 5.228}, "sites": [["Ca", "8c", 0.1074, 0.0245, 0], ["Al", "4a", 0, 0, 0.4936], ["Al", "4b", 0.25, 0.5744, 0.0427], ["O", "4b", 0.25, 0.6365, 0.3791], ["O", "8c", 0.0104, 0.7477, 0.2447], ["O", "8c", 0.1412, 0.0562, 0.4792]], "relaxed_in": "r²SCAN", "starting_structure": "a measured one from the Crystallography Open Database"}, "values": {"host_band_gap_eV": 5.3, "stable_charges": [2, 1, 0, -1], "further_charges_may_be_stable": true, "transition_levels": [{"charges": "+2/+1", "above_valence_band_eV": 0.32, "below_conduction_band_eV": 4.98}, {"charges": "+1/0", "above_valence_band_eV": 1.5, "below_conduction_band_eV": 3.8}, {"charges": "0/-1", "above_valence_band_eV": 4.5, "below_conduction_band_eV": 0.8}], "formation_energy_with_fermi_level_at_valence_band_top_eV": {"+2": -1.75, "+1": -1.44, "0": 0.07, "-1": 4.56}, "formation_energy_with_fermi_level_in_mid_gap_eV": 0.07, "growth_for_these_energies": {"favours_the_defect": "most", "chemical_potentials_from_elements_at_0_K_eV": {"Cr": -3.9, "Al": -6.03}, "in_equilibrium_with": ["solid Ca₂AlCrO₅ from the Materials Project"]}, "unpaired_electrons": {"+2": 1, "+1": 2, "0": 3, "-1": 4}, "capture_of_a_carrier": {"charge_before": 1, "captures": "electron", "zero_phonon_line_eV": 3.8, "relaxation_energy_eV": 1.03, "mean_phonon_energy_meV": 88, "huang_rhys_factor": null, "classical_barrier_to_nonradiative_capture_eV": null, "emission_peak_if_radiative_eV": 2.77, "emission_width_at_300_K_eV": 0.73}}, "ground_state": {"method": "r²SCAN", "program": "our DFT code", "energy_above_hull_meV_per_atom": 0, "magnetic_order": "none"}, "notes_on_the_results": {"notes": ["Charges from +3 to −1 were calculated, in a supercell of 90 atoms whose images lie 11.0 Å apart. There, at one mean-value k-point, away from Γ, VASP relaxed 99 defect structures with PBEsol, and then, with r²SCAN, the best at each charge that the defect held. A relaxation stops, often at its first step in the second functional, once it is predicted to gain under 4 meV more in the first or 8 meV in the second, and that gain is counted. One that runs out of steps may have up to 50 meV left. The size correction (after Kumagai and Oba) uses a static permittivity of 9.8 to 14.3 by axis. Each of two sites of Al had its own search through the charges. The numbers here are for the site Al1, on which the defect costs least in r²SCAN, to within 0.05 eV, at a charge of 0.", "Aligned by the mean electrostatic potential, HSE06's valence-band top lies 0.80 eV below r²SCAN's, and its conduction-band bottom 0.18 eV above r²SCAN's, whose gap is 4.33 eV with the supercell's settings. Unless it is said below, a deep level stays put while those edges move, so its depth changes by that edge's shift.", "The formation energies and levels are from single points in our DFT code with r²SCAN, at the same k-point, on the structures that VASP relaxed: the perfect cell's and the defect's at charges of +3, +2, +1, 0 and −1. The elements' energies are our DFT code's too, as the chemical potentials are. The structures, the spins, the orbitals that decide which states count and the relaxation that follows a capture are VASP's. So are r²SCAN's own gap and band edges above, and the energy by which the perfect crystal traps a carrier, which therefore compares only roughly with the energies here. Any other structure's energy is VASP's, plus the two codes' difference at the nearest of those charges.", "With r²SCAN, VASP also ran the states that are stable or nearly so in a larger supercell, of 216 atoms whose images lie 14.4 Å apart, but not every run there finished and came to rest. So they all keep the first cell's energies.", "At a charge of +2, with one unpaired electron and 78% of the atoms' spin on one Cr, it has 6 O at 1.79 to 2.01 Å, where Al had 6 O at 1.88 to 2.05 Å. At a charge of +1, with two unpaired electrons and 95% of the atoms' spin on one Cr, it has 6 O at 1.87 to 2.05 Å, where Al had 6 O at 1.88 to 2.05 Å. At a charge of 0, with three unpaired electrons and 95% of the atoms' spin on one Cr, it has 6 O at 1.95 to 2.08 Å, where Al had 6 O at 1.88 to 2.05 Å. At a charge of −1, with four unpaired electrons and 95% of the atoms' spin on one Cr, it has 4 O at 1.98 to 2.00 Å, where Al had 6 O at 1.88 to 2.05 Å (of which 2 O are now 2.45 Å away).", "Where a closed shell's last filled and first empty orbitals lay close in energy and were at least partly localised, our DFT code relaxed it in r²SCAN both without spin and as a triplet. For the charge of +3, where they lay 0.29 eV apart, the triplet puts a hole into the valence band, and so isn't counted as a state of the defect; its total energy is 0.01 eV lower than the closed shell's. With the true, wider gap the defect might hold such a triplet, so the spin at +3 is unsure in r²SCAN. No state with opposed spins and no net moment was sought.", "At a charge of +1 the defect can capture an electron from the conduction-band bottom, which frees 3.80 eV. The atoms then move, by 1.1 amu^½ Å in mass-weighted distance, and give 1.03 eV to phonons, so the emission peaks at 2.77 eV. Of that relaxation, 0.43 eV is the correction for the cell's size, mostly for the ions' polarisation beyond it. The motion and its forces are only those within the cell. By the forces that set off that motion, the phonons' mean energy is 88 meV. That makes the band 0.71 eV wide at half its height in the cold, and 0.73 eV at 300 K. The classical barrier to capture and the Huang–Rhys factor are too sensitive to the small forces that were left on the initial structure to be given. Any error in HSE06's gap passes into these energies. Stiff modes rule the phonons' mean energy, so a Huang–Rhys factor made from it would be a lower bound. This isn't the light of a transition within Cr's own d or f shells, which wasn't calculated. The electron is taken from its band's edge, though by this method it first traps itself in this crystal, by perhaps 0.49 eV, which would lower the zero-phonon line by as much. In our tests in GaN, this method's emission peaks were 0.15 to 0.9 eV too low.", "At a charge of +1 and −1 at least one starting structure didn't settle, or rearranged the whole cell, and is left out. Where Cr has a partly filled d or f shell, its levels are less sure, since r²SCAN misplaces such a shell.", "The levels on the other site are only for information, and are from r²SCAN's energies, counted from HSE06's valence-band top. On Al2 it costs 1.43 eV more in mid-gap, and has (+2/+1) at 0.83 eV; (+1/0) at 2.39 eV; (0/−1) at 3.50 eV; (−1/−2) at 4.30 eV.", "This method gives each carrier all of its band edge's move from r²SCAN to HSE06, or none of it, though a carrier may really take a part. Carriers that several atoms near the defect share are given none, which may leave the calculated state too low at a charge of +3 and +2. So the energy at a charge of +3 turns on that, and isn't settled.", "These numbers aren't settled, and are only for information. With the Fermi level at the valence-band top, the formation energy came out at −1.43 eV at a charge of +3.", "O₂ is taken as no richer than at 1000 K and 1 bar, and all else is at 0 K. With the Fermi level less than 1.44 eV above the valence-band top, or less than 0.74 eV below the conduction-band bottom, its energy is below zero, so it would form until it had pushed the Fermi level back.", "The level (+2/+1) lies inside r²SCAN's own valence band, and would leave the gap if it moved with that edge to HSE06's. By this method, the last hole at a charge of +2 is bound hardly more deeply, if at all, than one that traps itself in the perfect crystal, which gains 0.44 eV with its self-interaction avoided. So it may belong or pass to the host, and that charge may not be stable. Only the nearest neighbours are listed, so longer bonds may be left out. An element's sites are numbered in the order in which the structure lists them. HSE06 often makes so wide a gap too narrow, by a few tenths of an eV or, in the widest, by over 2 eV, so levels may lie further from one edge or both than is given, and one just inside the true gap may be missed. The edges' error also passes into the formation energies of charged states, and of those with a shallow or localised carrier."]}, "run_times": {"this_property": ["Our DFT code, r²SCAN single point, 7 runs: from 12 s (18 atoms, 72 k-points) to 2.9 min (90 atoms, 1 k-point, spin-polarised, charged cell) on 4 vCPUs, summing to 12 min.", "Our DFT code, HSE06 single point with band energies (18 atoms, 32 k-points, bands at 2 k-points): 44 s on 16 vCPUs (AMD EPYC).", "Our DFT code, r²SCAN single point with band energies (18 atoms, 128 k-points, bands at 4 k-points): 16 s on 4 vCPUs (AMD EPYC).", "Our DFT code, r²SCAN DFPT Γ-point phonons, permittivity and Born charges with their ground state (18 atoms, 72 k-points, further k-points of its own for the field's response): 36 s on 16 vCPUs (AMD EPYC).", "pydefect, finite-size charge corrections, 84 runs: 2 to 4 s each on 4 vCPUs, summing to 3.8 min.", "Our DFT code, r²SCAN relaxation of a supercell's atoms, to compare its spins, 2 runs (90 atoms, 1 k-point): 49 s (2 steps) and 5.3 min (spin-polarised, 5 steps) on 4 vCPUs (Intel Xeon).", "Its runs, timed or not, include those on the perfect crystal, and any on an element, but not those behind its hull of competing phases."]}}